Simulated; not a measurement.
{"formula": "KHg2AuCl8", "space_group": "P-1", "property": "electric field gradients and quadrupole couplings", "method": {"name": "r²SCAN+rVV10", "program": "dft", "known_error": "These runs use's own PAW data, which differ from the ground state's."}, "notes": ["The gradients are for atoms at rest. Vzz is the tensor's principal value of largest size. A coupling is the size of eQVzz/h, for the isotope's tabulated quadrupole moment Q (Stone, IAEA, INDC(NDS)-0833, 2021). A site's number counts its element's sites in the structure's order.", "Spin–orbit coupling is left out, which can move the gradients at and beside Hg and Au. In our tests it moved some heavy elements' by next to nothing, and Bi's in Bi₂Se₃ by over half.", "We haven't compared a gradient at Hg with measurement, so the known error doesn't cover it.", "The remaining notes are on the crystal's structure and ground state.", "In our tests on compounds of Rh, Ir, Pd, Pt or Au with oxygen or a halogen, the gap in r²SCAN+rVV10 was typically 30 to 50% narrower than HSE06's, which may itself be too wide."], "caution": "The crystal's structure or ground state is in some doubt; see the notes after the results.", "values": {"sites": {"K": {"Vzz_1e21_V_per_m2": -2.86, "asymmetry": 0.27, "isotope": "39K", "quadrupole_coupling_size_MHz": 4.17, "highest_NQR_line_MHz": 2.11}, "Hg": {"Vzz_1e21_V_per_m2": -56.5, "asymmetry": 0.12, "isotope": "201Hg", "quadrupole_coupling_size_MHz": 529, "highest_NQR_line_MHz": 265}, "Au": {"Vzz_1e21_V_per_m2": -5.85, "asymmetry": 0.72, "Vzz_axis": "at 86° to its shortest bond (to Cl)", "isotope": "197Au", "quadrupole_coupling_size_MHz": 77.4, "highest_NQR_line_MHz": 42.0}, "Cl1": {"Vzz_1e21_V_per_m2": 29.8, "asymmetry": 0.07, "isotope": "35Cl", "quadrupole_coupling_size_MHz": 58.8, "highest_NQR_line_MHz": 29.4}, "Cl2": {"Vzz_1e21_V_per_m2": 27.1, "asymmetry": 0.09, "isotope": "35Cl", "quadrupole_coupling_size_MHz": 53.6, "highest_NQR_line_MHz": 26.8}, "Cl3": {"Vzz_1e21_V_per_m2": 24.0, "asymmetry": 0.22, "isotope": "35Cl", "quadrupole_coupling_size_MHz": 47.3, "highest_NQR_line_MHz": 23.8}, "Cl4": {"Vzz_1e21_V_per_m2": 23.2, "asymmetry": 0.16, "isotope": "35Cl", "quadrupole_coupling_size_MHz": 45.7, "highest_NQR_line_MHz": 23.0}}}, "structure": {"cell": {"a": 6.252, "b": 7.26, "c": 8.257, "alpha": 82.93, "beta": 64.4, "gamma": 86.62}, "sites": [["K", "1a", 0, 0, 0], ["Hg", "2i", 0.4729, 0.5118, 0.2703], ["Au", "1b", 0, 0, 0.5], ["Cl", "2i", 0.2305, 0.8595, 0.6354], ["Cl", "2i", 0.2938, 0.9218, 0.2288], ["Cl", "2i", 0.214, 0.3815, 0.5537], ["Cl", "2i", 0.2471, 0.3839, 1.0166]], "relaxed_in": "r²SCAN+rVV10", "starting_structure": "a calculated one from the Alexandria database"}, "ground_state": {"method": "r²SCAN+rVV10", "program": "dft", "energy_above_hull_meV_per_atom": 48, "magnetic_order": "none"}, "notes_on_the_results": {"notes": ["By Löwdin's projections in the DFT code, Au's d orbitals hold 9.23 electrons, and dxy + dx²−y² − (dxz + dyz)/2 − dz² is −0.61, with z along the axis of Vzz. These counts move charge from anions to cations, so they compare only between sites with like neighbours, and to about 0.03 electron. A positive imbalance makes Vzz more positive, but uneven p orbitals, which aren't counted, often outweigh it.", "The gradient at Au is less sure than the known error says. Those of linear gold(I) were 11 to 38% too small, and those of square-planar gold(III) up to 1.9 mm/s off, most of all where the measured one is near zero.", "The remaining notes are on the crystal's structure and ground state.", "The crystal's relaxation moved far from the starting structure."]}, "run_times": {"this_property": ["r²SCAN+rVV10 single point with electric field gradients (12 atoms, 120 k-points): 67 s on 4 vCPUs (Intel Xeon).", "r²SCAN+rVV10 single point (12 atoms, 120 k-points): 16 s on 16 vCPUs (Intel Xeon).", "Together these used 8.7 vCPU-minutes."]}}